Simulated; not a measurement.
{"material": "amorphous SiO₂/largely crystalline HfO₂ with an oxide layer of 50% Ca and 50% Pr", "family": "dipole layers between amorphous silica and largely crystalline hafnia", "design": {"dopant": "Pr", "codopant": "Ca", "share": 50}, "added_cations_1e14_per_cm2": {"Ca": 3.63, "Pr": 3.63}, "method": "Learned potentials made this structure. NEP89 quenched the two films, and PET-MAD relaxed them, and then, with every mass set to 25 u, melted the middle of the stack at 5000 K, held it at 3200 K for 4.5 ps, cooled it to 1400 K in 9 ps and then to 100 K, and relaxed it. r²SCAN in our DFT code at 500 eV (PAW, Γ point, dipole correction) then relaxed it for up to 12 steps, towards 0.12 eV/Å. Atoms tagged 0 stayed where the potentials put them, and those tagged 2 moved as one body. The undoped stacks' and crystalline oxides' values were calculated beforehand in our DFT code, with the same PAW files. A threshold shift is the vacuum step of a blank, which is the same stack with a layer of HfO₂, less this stack's. The learned potential is poor for open 4f shells, so it melted La in place of Pr, and only the DFT relaxation tells the two apart. There Pr is trivalent, with its 4f electrons held in the core, so their levels are left out of the gap.", "check_against_measurements": "This method missed its check: for six elements, differences between mean shifts were 0.32 V off, where 0.25 was allowed and predicting no change gives 0.44. That supports a large change's direction, and not its size. The other quantities are unchecked. No measured shift was compared for Ca. No measured shift was compared for Pr.", "limits": "There is no silicon channel, gate metal or fixed charge, and the layer was put at the interface by hand. The potentials have no explicit long-range electrostatics. PET-MAD's energies favour large dipoles more than r²SCAN's do, so it probably exaggerates differences between layers. The slab's free faces can set its gap. The melt's height is fixed by an assumed volume for each oxide, which the added thickness mostly repeats.", "note": "This is one small glass. Its step scatters from glass to glass by 0.6 to 1.2 V, depending on the layer, so only the mean of many is a prediction. A state's shares are as our DFT code divides it among the atoms, and another division would give other shares.", "caution": "Some of these results are doubtful; see the notes after them.", "zero_of_the_shifts": "The blank only adds HfO₂ to HfO₂, which should shift nothing, yet its vacuum step lies 0.26 ± 0.05 V from that of the stack with no layer, for an unknown cause. So the zero of these shifts is unsure by about that much, and those from the blank were mostly more negative than the measured ones.", "threshold_shift_of_all_cells_V": {"mean": -0.807, "standard_error": 0.086, "cells": 125, "mean_from_the_stack_with_no_layer": -0.549}, "r2SCAN": {"vacuum_step_hafnia_less_silica_eV": -1.374, "slab_gap_eV": 3.891, "highest_filled_state_shares": {"O": 0.94, "Si": 0.04, "Hf": 0.0, "Pr": 0.01, "Ca": 0.0}, "lowest_empty_state_shares": {"O": 0.42, "Si": 0.0, "Hf": 0.53, "Pr": 0.05, "Ca": 0.0}, "threshold_shift_V": -0.009, "largest_force_left_eV_per_angstrom": 0.059, "dopants": {"Ca": {"effective_coordination_number": 4.79, "oxygen_bond_angstrom": 2.321, "share_of_its_oxygens_on_Si": 0.47, "share_of_its_oxygens_on_Hf": 0.65}, "Pr": {"effective_coordination_number": 5.21, "oxygen_bond_angstrom": 2.437, "share_of_its_oxygens_on_Si": 0.36, "share_of_its_oxygens_on_Hf": 0.73}}, "Si_O_Si_bridges": 42, "oxygens_on_one_Si": 12, "O_O_bonds": 0}, "structure_from_the_learned_potentials": {"cell_angstrom": [10.5, 10.5, 29.0], "elements": "O O O O O O O O Si O Si O O O Si O Si O O Si O Si O O Si Si Si O O O Si O O O Si O Si O O O Si O O O O O O O O Si Si Si Si O Si O O O O Si O O Si O Si O Si O O O Si Si Hf O O Hf Hf O O O O Hf O O O O O Hf O Hf O O O O Hf O O Hf O Hf O Hf O O O O O O Hf O O O O Hf Hf Hf O Hf O O Hf O O O Hf O Hf O O O Hf Hf O O Hf O Hf O O O Hf O Hf O Pr O O O Pr Ca O Ca O Pr O Ca O O O Pr Ca O", "tags": "001010101101101100101000000111100101010101101000101000101111001110101011212122221212212111121121211212122211222212112122112122122122112111121211111111111111111111", "positions_angstrom": [[5.346, 7.885, 5.528], [6.791, 5.822, 5.929], [8.953, 10.109, 10.143], [0.037, 2.566, 6.744], [8.024, 5.65, 12.371], [3.437, 4.273, 8.163], [0.384, 3.738, 12.188], [1.665, 0.792, 5.776], [4.267, 9.162, 11.611], [6.743, 0.851, 10.355], [1.586, 2.216, 6.538], [7.25, 5.049, 9.905], [0.866, 9.282, 10.505], [2.336, 8.826, 7.275], [7.49, 10.226, 9.418], [4.083, 2.413, 9.951], [7.77, 0.373, 6.377], [4.191, 5.452, 5.905], [0.236, 2.561, 17.628], [1.474, 7.513, 7.751], [5.742, 9.29, 12.314], [8.383, 5.905, 6.198], [7.542, 0.557, 7.972], [5.347, 9.317, 7.725], [9.937, 8.491, 5.988], [5.214, 8.133, 8.839], [2.143, 9.734, 5.913], [1.741, 3.552, 9.954], [3.309, 8.607, 12.736], [4.313, 8.242, 10.186], [10.314, 10.482, 10.982], [5.153, 6.782, 7.924], [8.458, 3.424, 8.064], [7.557, 0.62, 12.871], [2.932, 2.97, 8.978], [3.761, 0.144, 11.16], [5.375, 6.476, 6.327], [8.097, 8.366, 12.551], [8.534, 5.994, 7.823], [2.92, 2.483, 12.331], [9.028, 3.075, 6.566], [10.483, 10.397, 12.586], [9.788, 4.365, 9.895], [8.937, 9.77, 6.078], [1.634, 6.881, 11.847], [9.098, 7.178, 5.452], [3.725, 9.862, 5.472], [1.899, 6.135, 6.971], [0.07, 1.614, 10.582], [8.52, 4.809, 8.934], [8.993, 7.032, 12.345], [2.922, 4.879, 6.732], [5.168, 9.394, 6.096], [10.449, 7.977, 7.443], [10.28, 6.46, 16.912], [0.84, 8.941, 5.209], [6.75, 8.74, 9.468], [9.36, 7.839, 16.872], [9.75, 7.204, 10.907], [4.0, 1.717, 11.439], [6.382, 10.398, 5.663], [2.355, 1.893, 7.925], [0.829, 7.635, 10.664], [5.377, 1.902, 12.281], [7.13, 9.518, 13.098], [8.192, 1.866, 5.869], [6.873, 1.631, 11.753], [2.261, 3.598, 5.94], [1.53, 7.107, 9.297], [8.988, 4.465, 5.714], [0.266, 3.27, 10.639], [7.001, 4.664, 11.464], [3.873, 2.429, 23.366], [8.976, 7.909, 19.816], [2.584, 4.182, 23.736], [7.425, 8.234, 16.354], [1.207, 4.18, 22.266], [0.085, 9.431, 21.969], [7.865, 5.924, 21.775], [7.859, 9.426, 21.774], [1.572, 9.674, 17.879], [3.869, 9.429, 23.366], [3.522, 5.69, 14.507], [5.338, 5.93, 21.968], [5.023, 7.679, 23.787], [7.076, 3.68, 15.022], [2.611, 9.429, 21.783], [3.217, 6.477, 16.346], [3.247, 8.407, 15.825], [1.772, 3.174, 16.656], [5.913, 7.987, 17.626], [7.829, 7.678, 23.727], [3.982, 4.9, 19.644], [7.577, 3.107, 11.705], [1.206, 7.682, 22.267], [7.536, 9.975, 17.652], [2.578, 0.679, 23.737], [2.433, 9.445, 19.602], [3.499, 7.08, 18.412], [3.875, 5.929, 23.364], [4.208, 9.99, 18.889], [6.458, 4.18, 22.261], [6.323, 0.883, 20.028], [10.27, 7.682, 23.791], [5.025, 4.179, 23.788], [2.581, 7.682, 23.739], [5.258, 5.359, 16.984], [1.542, 7.694, 20.159], [9.118, 9.429, 23.358], [2.615, 5.933, 21.782], [0.087, 2.431, 21.97], [5.334, 9.431, 21.971], [9.208, 3.822, 19.809], [9.12, 2.43, 23.359], [7.338, 4.751, 16.675], [2.17, 5.835, 19.432], [5.021, 0.68, 23.79], [7.636, 2.497, 19.579], [7.828, 0.682, 23.723], [10.268, 0.68, 23.787], [3.104, 10.351, 16.538], [7.193, 2.878, 17.642], [7.831, 4.182, 23.736], [0.126, 6.084, 18.497], [6.451, 0.681, 22.258], [7.862, 2.438, 21.775], [6.132, 9.455, 19.103], [0.09, 5.932, 21.974], [10.272, 4.178, 23.789], [7.162, 6.497, 15.486], [1.204, 0.68, 22.265], [9.119, 5.928, 23.361], [9.174, 1.142, 19.514], [1.449, 0.714, 20.13], [6.454, 7.681, 22.257], [3.055, 1.896, 17.497], [5.399, 6.176, 18.863], [1.195, 3.464, 14.806], [7.142, 9.447, 14.736], [2.613, 2.427, 21.784], [8.937, 6.05, 19.837], [5.335, 2.431, 21.97], [0.188, 2.411, 19.564], [1.428, 4.028, 20.134], [6.832, 1.319, 15.812], [7.477, 5.814, 18.509], [6.29, 3.937, 20.148], [2.345, 4.882, 17.473], [1.467, 8.508, 13.972], [5.753, 5.41, 14.143], [6.05, 7.716, 20.14], [9.761, 4.626, 14.101], [1.928, 0.25, 15.043], [4.087, 2.647, 19.686], [9.389, 5.191, 16.353], [1.162, 1.666, 13.418], [5.505, 4.89, 11.987], [9.996, 6.842, 13.582], [4.947, 0.497, 16.079], [2.68, 4.877, 12.438], [9.723, 9.569, 18.615], [1.137, 6.745, 16.05]]}, "structure_after_r2SCAN": {"cell_angstrom": [10.5, 10.5, 29.0], "elements": "O O O O O O O O Si O Si O O O Si O Si O O Si O Si O O Si Si Si O O O Si O O O Si O Si O O O Si O O O O O O O O Si Si Si Si O Si O O O O Si O O Si O Si O Si O O O Si Si Hf O O Hf Hf O O O O Hf O O O O O Hf O Hf O O O O Hf O O Hf O Hf O Hf O O O O O O Hf O O O O Hf Hf Hf O Hf O O Hf O O O Hf O Hf O O O Hf Hf O O Hf O Hf O O O Hf O Hf O Pr O O O Pr Ca O Ca O Pr O Ca O O O Pr Ca O", "tags": "001010101101101100101000000111100101010101101000101000101111001110101011212122221212212111121121211212122211222212112122112122122122112111121211111111111111111111", "positions_angstrom": [[5.346, 7.885, 5.528], [6.791, 5.822, 5.929], [8.864, 10.087, 10.113], [0.037, 2.566, 6.744], [7.871, 5.653, 12.238], [3.437, 4.273, 8.163], [0.175, 3.617, 12.108], [1.665, 0.792, 5.776], [4.129, 9.182, 11.535], [6.622, 0.819, 10.285], [1.586, 2.216, 6.538], [7.189, 5.035, 9.807], [0.779, 9.238, 10.413], [2.336, 8.826, 7.275], [7.418, 10.203, 9.385], [4.078, 2.428, 9.952], [7.77, 0.373, 6.377], [4.191, 5.452, 5.905], [0.006, 2.697, 17.26], [1.474, 7.513, 7.751], [5.618, 9.335, 12.204], [8.383, 5.905, 6.198], [7.542, 0.557, 7.972], [5.347, 9.317, 7.725], [9.937, 8.491, 5.988], [5.214, 8.133, 8.839], [2.143, 9.734, 5.913], [1.697, 3.504, 9.936], [3.183, 8.616, 12.649], [4.244, 8.269, 10.123], [10.24, 10.427, 10.899], [5.153, 6.782, 7.924], [8.458, 3.424, 8.064], [7.501, 0.628, 12.757], [2.932, 2.97, 8.978], [3.627, 0.168, 11.093], [5.375, 6.476, 6.327], [7.959, 8.369, 12.407], [8.534, 5.994, 7.823], [2.815, 2.462, 12.3], [9.028, 3.075, 6.566], [10.374, 10.312, 12.504], [9.789, 4.377, 9.858], [8.937, 9.77, 6.078], [1.458, 6.882, 11.849], [9.098, 7.178, 5.452], [3.725, 9.862, 5.472], [1.899, 6.135, 6.971], [0.026, 1.548, 10.492], [8.52, 4.809, 8.934], [8.846, 7.029, 12.214], [2.922, 4.879, 6.732], [5.168, 9.394, 6.096], [10.449, 7.977, 7.443], [10.092, 6.557, 16.624], [0.84, 8.941, 5.209], [6.728, 8.699, 9.46], [9.161, 7.921, 16.585], [9.628, 7.18, 10.785], [3.916, 1.72, 11.423], [6.382, 10.398, 5.663], [2.355, 1.893, 7.925], [0.725, 7.595, 10.609], [5.299, 1.861, 12.271], [7.012, 9.534, 12.949], [8.192, 1.866, 5.869], [6.771, 1.628, 11.66], [2.261, 3.598, 5.94], [1.495, 7.066, 9.285], [8.988, 4.465, 5.714], [0.202, 3.202, 10.547], [6.874, 4.636, 11.339], [3.537, 2.539, 23.02], [8.646, 8.008, 19.498], [2.248, 4.292, 23.39], [7.205, 8.253, 16.143], [0.872, 4.291, 21.92], [-0.25, 9.542, 21.624], [7.529, 6.035, 21.43], [7.524, 9.536, 21.429], [1.279, 9.768, 17.575], [3.534, 9.539, 23.021], [3.388, 5.714, 14.408], [5.003, 6.04, 21.622], [4.688, 7.79, 23.441], [7.08, 3.736, 14.735], [2.276, 9.54, 21.438], [3.079, 6.587, 16.176], [3.073, 8.5, 15.637], [1.602, 3.297, 16.375], [5.649, 8.026, 17.348], [7.494, 7.788, 23.382], [3.657, 4.884, 19.393], [7.481, 3.093, 11.581], [0.871, 7.792, 21.922], [7.275, 10.042, 17.377], [2.243, 0.79, 23.392], [2.135, 9.528, 19.269], [3.308, 7.114, 18.23], [3.54, 6.039, 23.018], [3.911, 10.056, 18.525], [6.123, 4.291, 21.915], [5.958, 1.002, 19.689], [9.934, 7.792, 23.445], [4.69, 4.29, 23.443], [2.246, 7.792, 23.393], [5.07, 5.358, 16.801], [1.222, 7.802, 19.831], [8.782, 9.539, 23.013], [2.28, 6.043, 21.437], [-0.248, 2.542, 21.624], [4.998, 9.542, 21.625], [8.892, 3.904, 19.451], [8.784, 2.541, 23.014], [7.158, 4.81, 16.43], [1.904, 5.92, 19.159], [4.686, 0.791, 23.445], [7.335, 2.576, 19.252], [7.492, 0.792, 23.378], [9.933, 0.791, 23.442], [2.922, 10.441, 16.29], [6.915, 2.912, 17.32], [7.495, 4.293, 23.391], [-0.106, 6.185, 18.217], [6.116, 0.792, 21.913], [7.526, 2.549, 21.43], [5.842, 9.495, 18.771], [-0.245, 6.043, 21.629], [9.937, 4.289, 23.444], [6.933, 6.532, 15.25], [0.869, 0.791, 21.92], [8.784, 6.039, 23.016], [8.873, 1.254, 19.162], [1.139, 0.824, 19.786], [6.118, 7.791, 21.912], [2.816, 2.004, 17.27], [5.184, 6.095, 18.695], [1.139, 3.623, 14.496], [6.975, 9.498, 14.576], [2.278, 2.538, 21.438], [8.73, 6.153, 19.552], [5.0, 2.542, 21.624], [-0.108, 2.524, 19.196], [1.065, 4.142, 19.818], [6.668, 1.369, 15.502], [7.282, 5.904, 18.22], [5.999, 4.109, 19.772], [2.1, 4.991, 17.209], [1.274, 8.531, 13.837], [5.559, 5.451, 13.908], [5.758, 7.781, 19.836], [9.376, 4.578, 13.892], [1.681, 0.301, 14.849], [3.792, 2.632, 19.39], [9.209, 5.273, 16.094], [0.98, 1.648, 13.246], [5.379, 4.83, 11.823], [9.81, 6.818, 13.471], [4.682, 0.662, 15.744], [2.295, 4.786, 12.574], [9.464, 9.664, 18.342], [0.976, 6.878, 15.821]]}, "notes_on_the_results": {"known_limit": "Where our DFT code holds a lanthanide's 4f shell in the core, it uses pslibrary's PAW files with an added f projector. That projector was set by agreement with VASP, so a repeat in VASP isn't wholly independent. "}, "run_times": ["melt and quench of 2 cells with the learned potential PET-MAD, 64 runs (162 atoms): 2,072 to 5,404 s each on 4 vCPUs (AMD EPYC, Intel Xeon).", "r²SCAN relaxation in our DFT code, 126 runs (162 atoms): 146 to 1,388 s each on 16 vCPUs (AMD EPYC, Intel Xeon).", "HSE06 single point in our DFT code, 4 runs (162 atoms): 453 to 1,267 s each on 16 vCPUs (AMD EPYC, Intel Xeon)."]}